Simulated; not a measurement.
{"material": "Ca on AlSb(110)", "family": "semiconductors under one contact", "design": {"semiconductor": "AlSb", "face": "(110)", "contact": "Ca"}, "name": "Ca on AlSb(110)", "semiconductor": "AlSb", "semiconductor_face": "(110)", "contact": "Ca", "contact_structure": "fcc", "contact_space_group": "Fm-3m", "spin": "none, so any magnetic order is left out", "terminating_element": null, "segregated_element": null, "method": "Periodic cells of alternating semiconductor and contact, each with two interfaces and its own orientation of the contact, which takes the strain. The learned potential PET-MAD chose each cell's endings and arrangement. Our DFT code then relaxed all but the semiconductor's middle in r²SCAN (PAW, 480 eV). A barrier joins r²SCAN's Fermi level to the bulk's HSE06 band edges through the electrostatic potential in that middle, with spin–orbit coupling in the valence edge. It and the interface energy are means of the cell's two interfaces. The interface energy is against the bulk semiconductor and the strained contact, whose strain energy is the learned potential's, at the chemical potentials given, which are in the middle of any range that is left free, and against the pure element for any added atoms. That with no reservoir has each cell at the potentials that favour it least, of those that the two crystals allow. A relaxation has settled once its forces are under 0.12 eV/Å and the next step promises under 0.03 eV, or once they are under 0.35 eV/Å and two steps have gained under 0.03 eV.", "check_against_measurements": {"summary": "The calculated electron barriers were compared with 84 published values, for cleanly laid metals and a few silicides on 16 semiconductors, and their difference between two semiconductors under one contact was 0.42 eV off (root mean square), or 0.38 eV without two partly finished cases. Diamond, SiC, GaN and ZnO were then set aside, as their barriers had been 0.6 to 1.2 eV off in separate checks of changing the contact, and on the other eleven it was 0.30 eV off, against 0.58 eV for predicting none, with barriers that were 0.16 eV too low on average, and nearly 0.4 eV on ZnS, ZnTe and CdTe. The difference between two contacts on one III–V crystal was worse than predicting none, and so was that between two nitrides or other such compounds on Si or Ge. On Ge, counting a later comparison, six of the seven contacts that were calculated under 0.35 eV measure 0.49 to 0.60. The ordered alloys, InAs, GaSb, AlSb, AlP, BP, BAs, BeTe, CdSe, the polar faces of CdS, compound contacts on any of these but Si and Ge, hole barriers, interface energies and the effect of changing the face are unchecked.", "properties": {"electron barrier": {"bar": "missed, with an error in a change of 0.42 eV, against a bar of 0.40 and 1.50 for predicting no change, once two partly finished cases are counted", "least_change_taken_as_resolved": "0.45 eV"}}, "failed": {"a barrier's change between two contacts on one III–V crystal": "an error in a change of 0.22 eV, against a bar of 0.40 and 0.17 for predicting no change", "a barrier's change between two nitrides or other such compounds on Si or Ge": "an error in a change of 0.36 eV, against a bar of 0.40 and 0.26 for predicting no change"}}, "notes": ["every interface is clean and at 0 K; the search lets the outer 3 to 4 Å of each crystal mix, which for a reactive metal can take up most or all of the contact, as that may be only 11 Å thick", "the search is short and can miss the lowest arrangement, and the barriers have no image lowering or band bending", "the k-mesh is shifted to leave out the zone's centre, so states at a band's very edge aren't sampled; a negative barrier means that the Fermi level lies in the band, and its size is rough", "VASP supplied the band edges' small steps from the k-mesh to the true extrema, and the spin–orbit shift"], "caution": "Some of these results are doubtful; see the notes after them.", "electron_barrier_eV": 0.63, "hole_barrier_eV": 0.94, "hse06_band_gap_eV": 1.57, "interface_energy_J_per_m2": -1.9, "interface_energy_with_no_reservoir_J_per_m2": -1.75, "values_are": "means over the cells", "cells_without_a_result": 0, "barrier_standard_error_eV": 0.1, "barrier_standard_error_is": "from the 0.14 eV by which such a contact's cells usually scatter", "chemical_potentials_against_the_elements_eV": {"Al": -0.27, "Sb": -0.27, "Ca": 0.0}, "cells": [{"contact_face": "(110)", "contact_strains_percent": [-3.9, -3.9], "area_angstrom2": 81.0, "formula": "Al34Ca27Sb40", "electron_barrier_eV": 0.57, "hole_barrier_eV": 1.0, "interface_energy_J_per_m2": -2.02, "rough_electron_barriers_at_the_semiconductors_upper_and_lower_faces_from_the_field_in_its_middle_eV": [0.68, 0.47], "k_mesh": [4, 4, 1], "largest_force_eV_per_angstrom": 0.061, "relaxation_settled": true, "thickest_mixed_layer_angstrom": 7.2, "contact_atoms": 27, "contact_atoms_over_3.6_angstrom_from_the_semiconductors": 0, "structure_from_the_learned_potential": {"lattice_angstrom": [[4.37, 6.18, 0.0], [-8.74, 6.18, 0.0], [2.183, -3.843, 39.288]], "species": ["Sb", "Sb", "Ca", "Ca", "Sb", "Al", "Ca", "Ca", "Ca", "Sb", "Al", "Al", "Sb", "Sb", "Ca", "Al", "Sb", "Al", "Sb", "Sb", "Al", "Sb", "Al", "Sb", "Al", "Sb", "Al", "Al", "Al", "Al", "Sb", "Sb", "Sb", "Al", "Al", "Al", "Sb", "Sb", "Sb", "Al", "Al", "Al", "Sb", "Sb", "Sb", "Al", "Al", "Al", "Sb", "Sb", "Sb", "Al", "Al", "Al", "Sb", "Sb", "Sb", "Al", "Al", "Al", "Sb", "Sb", "Sb", "Sb", "Al", "Al", "Al", "Sb", "Sb", "Al", "Sb", "Al", "Sb", "Al", "Sb", "Ca", "Ca", "Ca", "Ca", "Sb", "Ca", "Sb", "Sb", "Al", "Ca", "Ca", "Ca", "Ca", "Ca", "Ca", "Ca", "Ca", "Sb", "Ca", "Ca", "Ca", "Ca", "Ca", "Ca", "Ca", "Ca"], "cartesian_positions_angstrom": [[-3.435, 2.422, -17.439], [-6.3, 8.996, -17.629], [-8.524, 8.204, -14.502], [-0.419, 8.466, -14.614], [-0.254, 5.156, -14.234], [-8.356, 5.207, -15.554], [-4.357, 8.439, -14.539], [-3.246, 5.198, -12.668], [2.64, 4.96, -12.707], [-2.387, 1.971, -12.35], [-6.099, 5.55, -14.174], [-0.152, 6.569, -11.912], [-2.271, 8.108, -12.117], [-6.349, 7.904, -12.272], [-0.026, 1.447, -10.438], [-2.41, 3.305, -9.876], [0.058, 4.685, -9.903], [-2.091, 9.294, -9.793], [-4.494, 4.843, -9.833], [-4.263, 10.844, -9.878], [-6.306, 9.274, -9.853], [-2.175, 1.586, -7.735], [-4.354, 6.206, -7.617], [-6.595, 7.719, -7.655], [0.009, 6.178, -7.656], [-2.156, 7.723, -7.647], [-4.404, 12.288, -7.616], [-2.185, 9.27, -5.463], [-6.555, 9.27, -5.463], [-2.185, 3.09, -5.463], [-4.37, 4.635, -5.463], [-4.37, 10.816, -5.463], [0.0, 4.635, -5.463], [-4.37, 6.18, -3.278], [-4.37, 12.361, -3.278], [0.0, 6.18, -3.278], [-2.185, 7.725, -3.278], [-6.555, 7.725, -3.278], [2.185, 7.725, -3.278], [-2.185, 9.27, -1.092], [-6.555, 9.27, -1.092], [-2.185, 3.09, -1.092], [-4.37, 4.635, -1.092], [-4.37, 10.816, -1.092], [0.0, 4.635, -1.092], [-4.37, 6.18, 1.092], [-8.74, 6.18, 1.092], [0.0, 6.18, 1.092], [-2.185, 7.725, 1.092], [-6.555, 7.725, 1.092], [2.185, 7.725, 1.092], [-2.185, 9.27, 3.278], [-6.555, 9.27, 3.278], [-2.185, 3.09, 3.278], [-4.37, 4.635, 3.278], [-4.37, 10.816, 3.278], [0.0, 4.635, 3.278], [-4.37, 6.18, 5.463], [-8.74, 6.18, 5.463], [0.0, 6.18, 5.463], [-2.185, 7.725, 5.463], [-6.555, 7.725, 5.463], [2.185, 7.725, 5.463], [-0.003, 4.614, 7.594], [-2.203, 3.093, 7.656], [-6.544, 9.319, 7.613], [-2.197, 9.263, 7.608], [-4.414, 4.641, 7.716], [-4.345, 10.871, 7.715], [0.05, 5.908, 9.915], [-2.179, 7.531, 9.642], [-4.527, 6.229, 9.893], [-2.145, 1.714, 9.961], [-8.689, 6.261, 9.987], [-6.588, 8.046, 9.976], [-4.016, 9.478, 11.094], [-1.383, 4.197, 12.328], [2.214, 5.536, 12.117], [-0.225, 8.386, 11.768], [-4.367, 5.246, 12.434], [-7.148, 6.61, 12.806], [-0.041, 6.557, 14.393], [-4.445, 10.279, 14.142], [-1.736, 4.333, 15.753], [-3.27, 7.143, 14.823], [-0.383, 9.808, 15.092], [2.982, 7.288, 15.498], [1.286, 3.693, 15.368], [-2.975, 3.848, 18.62], [-6.468, 6.461, 17.197], [-0.271, 6.482, 17.651], [-4.498, 9.944, 17.186], [-1.597, 9.445, 17.955], [3.124, 6.702, 19.356], [-2.595, 10.913, 20.622], [1.494, 3.132, 19.552], [-3.331, 7.34, 19.538], [-4.722, 7.989, 22.88], [-0.968, 5.117, 21.528], [-8.887, 7.61, 22.821], [-3.687, 2.128, 22.022]]}, "structure_relaxed_in_r2scan": {"lattice_angstrom": [[4.37, 6.18, 0.0], [-8.74, 6.18, 0.0], [1.831, -4.014, 39.299]], "species": ["Sb", "Sb", "Ca", "Ca", "Sb", "Al", "Ca", "Ca", "Ca", "Sb", "Al", "Al", "Sb", "Sb", "Ca", "Al", "Sb", "Al", "Sb", "Sb", "Al", "Sb", "Al", "Sb", "Al", "Sb", "Al", "Al", "Al", "Al", "Sb", "Sb", "Sb", "Al", "Al", "Al", "Sb", "Sb", "Sb", "Al", "Al", "Al", "Sb", "Sb", "Sb", "Al", "Al", "Al", "Sb", "Sb", "Sb", "Al", "Al", "Al", "Sb", "Sb", "Sb", "Al", "Al", "Al", "Sb", "Sb", "Sb", "Sb", "Al", "Al", "Al", "Sb", "Sb", "Al", "Sb", "Al", "Sb", "Al", "Sb", "Ca", "Ca", "Ca", "Ca", "Sb", "Ca", "Sb", "Sb", "Al", "Ca", "Ca", "Ca", "Ca", "Ca", "Ca", "Ca", "Ca", "Sb", "Ca", "Ca", "Ca", "Ca", "Ca", "Ca", "Ca", "Ca"], "cartesian_positions_angstrom": [[-3.587, 2.663, -17.467], [-5.865, 9.428, -17.04], [-8.352, 8.182, -14.509], [-0.422, 8.306, -14.536], [-0.352, 5.081, -14.262], [-8.486, 5.47, -16.164], [-4.209, 8.469, -14.52], [-3.701, 5.223, -12.71], [2.616, 5.008, -12.866], [-2.414, 1.937, -12.307], [-6.138, 4.961, -15.073], [-0.173, 6.414, -11.901], [-2.303, 7.896, -12.015], [-6.257, 8.035, -12.243], [0.029, 1.453, -10.514], [-2.416, 3.249, -9.859], [0.022, 4.654, -9.856], [-2.166, 9.255, -9.792], [-4.518, 4.786, -9.821], [-4.269, 10.889, -9.906], [-6.33, 9.345, -9.88], [-2.176, 1.566, -7.71], [-4.383, 6.192, -7.622], [-6.571, 7.758, -7.678], [-0.005, 6.18, -7.647], [-2.197, 7.715, -7.62], [-4.374, 12.312, -7.631], [-2.185, 9.27, -5.463], [-6.555, 9.27, -5.463], [-2.185, 3.09, -5.463], [-4.37, 4.635, -5.463], [-4.37, 10.816, -5.463], [0.0, 4.635, -5.463], [-4.37, 6.18, -3.278], [-4.37, 12.361, -3.278], [0.0, 6.18, -3.278], [-2.185, 7.725, -3.278], [-6.555, 7.725, -3.278], [2.185, 7.725, -3.278], [-2.185, 9.27, -1.092], [-6.555, 9.27, -1.092], [-2.185, 3.09, -1.092], [-4.37, 4.635, -1.092], [-4.37, 10.816, -1.092], [0.0, 4.635, -1.092], [-4.37, 6.18, 1.092], [-8.74, 6.18, 1.092], [0.0, 6.18, 1.092], [-2.185, 7.725, 1.092], [-6.555, 7.725, 1.092], [2.185, 7.725, 1.092], [-2.185, 9.27, 3.278], [-6.555, 9.27, 3.278], [-2.185, 3.09, 3.278], [-4.37, 4.635, 3.278], [-4.37, 10.816, 3.278], [0.0, 4.635, 3.278], [-4.37, 6.18, 5.463], [-8.74, 6.18, 5.463], [0.0, 6.18, 5.463], [-2.185, 7.725, 5.463], [-6.555, 7.725, 5.463], [2.185, 7.725, 5.463], [0.015, 4.585, 7.569], [-2.206, 3.085, 7.665], [-6.512, 9.295, 7.638], [-2.2, 9.253, 7.627], [-4.409, 4.635, 7.681], [-4.339, 10.893, 7.71], [0.066, 5.858, 9.896], [-2.151, 7.509, 9.652], [-4.499, 6.198, 9.878], [-2.159, 1.654, 9.933], [-8.68, 6.263, 10.016], [-6.551, 8.013, 9.984], [-3.947, 9.494, 11.096], [-1.339, 4.059, 12.312], [2.236, 5.47, 12.188], [-0.199, 8.305, 11.813], [-4.4, 5.148, 12.357], [-7.128, 6.633, 12.914], [-0.016, 6.552, 14.419], [-4.358, 10.207, 14.196], [-1.661, 4.418, 15.532], [-3.312, 7.076, 14.681], [-0.441, 9.863, 15.186], [3.095, 7.301, 15.562], [1.391, 3.681, 15.504], [-2.544, 3.875, 18.378], [-6.212, 6.457, 17.412], [-0.257, 6.59, 17.637], [-4.234, 9.83, 17.291], [-1.313, 9.585, 18.344], [3.087, 6.556, 19.341], [-2.72, 11.067, 20.92], [1.34, 3.089, 19.445], [-3.198, 7.337, 19.838], [-5.428, 8.115, 22.616], [-0.719, 5.096, 21.633], [-9.484, 7.56, 22.868], [-4.128, 2.465, 21.325]]}}, {"contact_face": "(111)", "contact_strains_percent": [6.8, -5.8], "area_angstrom2": 108.0, "formula": "Al42Ca40Sb49", "electron_barrier_eV": 0.69, "hole_barrier_eV": 0.88, "interface_energy_J_per_m2": -1.77, "depth_of_the_deepest_atom_whose_bonding_differs_from_the_bulks_angstrom": 6.6, "k_mesh": [4, 2, 1], "largest_force_eV_per_angstrom": 0.054, "relaxation_settled": true, "thickest_mixed_layer_angstrom": 4.1, "contact_atoms": 40, "contact_atoms_over_3.6_angstrom_from_the_semiconductors": 8, "structure_from_the_learned_potential": {"lattice_angstrom": [[4.37, 6.18, 0.0], [-13.11, 6.18, 0.0], [-3.112, -1.414, 38.533]], "species": ["Sb", "Al", "Sb", "Sb", "Sb", "Al", "Ca", "Ca", "Ca", "Ca", "Sb", "Ca", "Ca", "Ca", "Ca", "Al", "Sb", "Sb", "Sb", "Al", "Al", "Sb", "Sb", "Al", "Sb", "Sb", "Al", "Al", "Al", "Al", "Al", "Al", "Al", "Sb", "Sb", "Sb", "Sb", "Al", "Al", "Al", "Al", "Sb", "Sb", "Sb", "Sb", "Al", "Al", "Al", "Al", "Sb", "Sb", "Sb", "Sb", "Al", "Al", "Al", "Al", "Sb", "Sb", "Sb", "Sb", "Al", "Al", "Al", "Al", "Sb", "Sb", "Sb", "Sb", "Al", "Al", "Al", "Al", "Sb", "Sb", "Sb", "Sb", "Al", "Al", "Sb", "Sb", "Al", "Sb", "Al", "Sb", "Sb", "Al", "Al", "Al", "Al", "Sb", "Sb", "Sb", "Ca", "Al", "Ca", "Ca", "Sb", "Ca", "Ca", "Ca", "Ca", "Ca", "Sb", "Sb", "Sb", "Sb", "Ca", "Ca", "Ca", "Ca", "Ca", "Ca", "Ca", "Ca", "Ca", "Ca", "Ca", "Ca", "Ca", "Ca", "Ca", "Ca", "Ca", "Ca", "Ca", "Ca", "Ca", "Ca", "Ca", "Ca"], "cartesian_positions_angstrom": [[0.391, 4.261, -14.351], [-8.64, 9.075, -13.712], [0.16, 9.091, -13.731], [-10.009, 6.672, -13.427], [-3.62, 8.265, -13.231], [-6.395, 7.55, -13.311], [-2.161, 5.0, -12.531], [1.882, 6.626, -12.612], [-6.473, 4.69, -12.14], [-6.209, 10.361, -11.808], [-9.23, 10.662, -11.587], [1.195, 2.554, -11.81], [-8.474, 7.675, -10.62], [-0.408, 7.994, -10.369], [-4.432, 7.831, -10.212], [-1.82, 2.902, -10.074], [-4.032, 4.753, -9.975], [0.143, 4.932, -9.939], [-8.539, 4.727, -9.7], [2.714, 4.114, -9.125], [-6.311, 4.046, -8.491], [-11.04, 7.774, -7.899], [-6.67, 7.953, -7.831], [4.066, 5.975, -7.76], [-2.318, 7.653, -7.666], [-2.233, 1.646, -7.676], [-4.79, 6.026, -7.613], [-8.79, 6.297, -7.541], [-0.041, 6.226, -7.569], [-6.555, 9.27, -5.463], [-6.555, 3.09, -5.463], [-10.925, 9.27, -5.463], [-2.185, 3.09, -5.463], [-8.74, 4.635, -5.463], [-4.37, 4.635, -5.463], [-8.74, 10.816, -5.463], [0.0, 4.635, -5.463], [-8.74, 6.18, -3.278], [-4.37, 6.18, -3.278], [0.0, 0.0, -3.278], [0.0, 6.18, -3.278], [-6.555, 7.725, -3.278], [-2.185, 7.725, -3.278], [-10.925, 7.725, -3.278], [-2.185, 1.545, -3.278], [-6.555, 9.27, -1.092], [-6.555, 3.09, -1.092], [-10.925, 9.27, -1.092], [-2.185, 3.09, -1.092], [-8.74, 4.635, -1.092], [-4.37, 4.635, -1.092], [-8.74, 10.816, -1.092], [0.0, 4.635, -1.092], [-8.74, 6.18, 1.092], [-4.37, 6.18, 1.092], [0.0, 0.0, 1.092], [0.0, 6.18, 1.092], [-6.555, 7.725, 1.092], [-2.185, 7.725, 1.092], [-10.925, 7.725, 1.092], [-2.185, 1.545, 1.092], [-6.555, 9.27, 3.278], [-6.555, 3.09, 3.278], [2.185, 3.09, 3.278], [-2.185, 3.09, 3.278], [-8.74, 4.635, 3.278], [-4.37, 4.635, 3.278], [-8.74, 10.816, 3.278], [0.0, 4.635, 3.278], [-8.74, 6.18, 5.463], [-4.37, 6.18, 5.463], [0.0, 0.0, 5.463], [0.0, 6.18, 5.463], [-6.555, 7.725, 5.463], [-2.185, 7.725, 5.463], [-10.925, 7.725, 5.463], [-2.185, 1.545, 5.463], [-6.566, 3.102, 7.607], [-6.56, 9.318, 7.621], [0.023, 4.573, 7.637], [-8.771, 10.82, 7.618], [-10.9, 9.18, 7.678], [-8.727, 4.676, 7.685], [-2.196, 3.06, 7.669], [-4.372, 4.658, 7.666], [-2.321, 7.733, 9.804], [-0.172, 6.089, 9.84], [-8.539, 6.168, 9.913], [-8.682, 12.335, 9.827], [-4.806, 6.089, 9.909], [-2.245, 1.628, 9.969], [-6.656, 8.081, 9.98], [-10.852, 7.71, 10.02], [2.151, 4.531, 10.889], [-5.771, 3.874, 11.176], [-2.408, 4.568, 11.635], [-4.302, 8.14, 12.286], [-8.113, 4.968, 12.35], [-6.934, 10.692, 11.945], [0.052, 7.542, 12.465], [-0.274, 1.327, 12.58], [-9.112, 7.873, 12.798], [-5.181, 4.905, 13.94], [3.163, 4.75, 13.86], [-2.474, 2.845, 14.468], [-2.315, 6.708, 14.262], [-6.612, 8.549, 14.543], [-9.272, 9.106, 16.339], [-11.031, 5.493, 15.55], [-1.342, 0.665, 16.375], [-0.493, 8.049, 16.452], [-3.929, 8.843, 16.009], [0.246, 4.381, 15.105], [-2.923, 4.946, 16.827], [-6.983, 6.285, 16.684], [-9.447, 11.087, 19.642], [-11.731, 8.011, 19.119], [-2.407, 2.584, 19.834], [-5.896, 4.102, 19.44], [-9.852, 4.496, 19.182], [-0.083, 5.65, 19.403], [-3.758, 7.258, 19.532], [-7.803, 7.656, 19.942], [-1.79, 0.226, 22.854], [0.084, 3.46, 22.594], [-3.532, 5.31, 22.644], [-7.52, 5.054, 22.87], [-11.216, 5.764, 22.476], [-5.233, 1.729, 22.514], [-9.763, 2.203, 22.859], [-9.195, 8.817, 23.177]]}, "structure_relaxed_in_r2scan": {"lattice_angstrom": [[4.37, 6.18, 0.0], [-13.11, 6.18, 0.0], [-3.06, -1.41, 38.619]], "species": ["Sb", "Al", "Sb", "Sb", "Sb", "Al", "Ca", "Ca", "Ca", "Ca", "Sb", "Ca", "Ca", "Ca", "Ca", "Al", "Sb", "Sb", "Sb", "Al", "Al", "Sb", "Sb", "Al", "Sb", "Sb", "Al", "Al", "Al", "Al", "Al", "Al", "Al", "Sb", "Sb", "Sb", "Sb", "Al", "Al", "Al", "Al", "Sb", "Sb", "Sb", "Sb", "Al", "Al", "Al", "Al", "Sb", "Sb", "Sb", "Sb", "Al", "Al", "Al", "Al", "Sb", "Sb", "Sb", "Sb", "Al", "Al", "Al", "Al", "Sb", "Sb", "Sb", "Sb", "Al", "Al", "Al", "Al", "Sb", "Sb", "Sb", "Sb", "Al", "Al", "Sb", "Sb", "Al", "Sb", "Al", "Sb", "Sb", "Al", "Al", "Al", "Al", "Sb", "Sb", "Sb", "Ca", "Al", "Ca", "Ca", "Sb", "Ca", "Ca", "Ca", "Ca", "Ca", "Sb", "Sb", "Sb", "Sb", "Ca", "Ca", "Ca", "Ca", "Ca", "Ca", "Ca", "Ca", "Ca", "Ca", "Ca", "Ca", "Ca", "Ca", "Ca", "Ca", "Ca", "Ca", "Ca", "Ca", "Ca", "Ca", "Ca", "Ca"], "cartesian_positions_angstrom": [[0.35, 4.24, -14.321], [-8.609, 9.09, -13.738], [0.107, 9.058, -13.717], [-10.002, 6.732, -13.465], [-3.656, 8.271, -13.232], [-6.364, 7.542, -13.281], [-2.221, 5.013, -12.583], [1.982, 6.66, -12.772], [-6.483, 4.682, -12.16], [-6.217, 10.387, -11.896], [-9.242, 10.633, -11.571], [1.202, 2.586, -11.836], [-8.449, 7.668, -10.657], [-0.46, 8.0, -10.448], [-4.47, 7.822, -10.196], [-1.858, 2.927, -10.067], [-4.051, 4.747, -9.952], [0.112, 4.918, -9.928], [-8.599, 4.712, -9.744], [2.695, 4.125, -9.149], [-6.414, 4.056, -8.454], [-11.031, 7.775, -7.88], [-6.673, 7.942, -7.82], [4.059, 5.99, -7.761], [-2.322, 7.66, -7.662], [-2.239, 1.65, -7.667], [-4.878, 5.94, -7.638], [-8.767, 6.267, -7.578], [-0.044, 6.242, -7.582], [-6.555, 9.27, -5.463], [-6.555, 3.09, -5.463], [-10.925, 9.27, -5.463], [-2.185, 3.09, -5.463], [-8.74, 4.635, -5.463], [-4.37, 4.635, -5.463], [-8.74, 10.816, -5.463], [0.0, 4.635, -5.463], [-8.74, 6.18, -3.278], [-4.37, 6.18, -3.278], [0.0, 0.0, -3.278], [0.0, 6.18, -3.278], [-6.555, 7.725, -3.278], [-2.185, 7.725, -3.278], [-10.925, 7.725, -3.278], [-2.185, 1.545, -3.278], [-6.555, 9.27, -1.092], [-6.555, 3.09, -1.092], [-10.925, 9.27, -1.092], [-2.185, 3.09, -1.092], [-8.74, 4.635, -1.092], [-4.37, 4.635, -1.092], [-8.74, 10.816, -1.092], [0.0, 4.635, -1.092], [-8.74, 6.18, 1.092], [-4.37, 6.18, 1.092], [0.0, 0.0, 1.092], [0.0, 6.18, 1.092], [-6.555, 7.725, 1.092], [-2.185, 7.725, 1.092], [-10.925, 7.725, 1.092], [-2.185, 1.545, 1.092], [-6.555, 9.27, 3.278], [-6.555, 3.09, 3.278], [2.185, 3.09, 3.278], [-2.185, 3.09, 3.278], [-8.74, 4.635, 3.278], [-4.37, 4.635, 3.278], [-8.74, 10.816, 3.278], [0.0, 4.635, 3.278], [-8.74, 6.18, 5.463], [-4.37, 6.18, 5.463], [0.0, 0.0, 5.463], [0.0, 6.18, 5.463], [-6.555, 7.725, 5.463], [-2.185, 7.725, 5.463], [-10.925, 7.725, 5.463], [-2.185, 1.545, 5.463], [-6.559, 3.089, 7.635], [-6.548, 9.316, 7.636], [0.019, 4.571, 7.618], [-8.755, 10.833, 7.606], [-10.886, 9.195, 7.683], [-8.717, 4.676, 7.676], [-2.209, 3.06, 7.681], [-4.379, 4.661, 7.647], [-2.306, 7.715, 9.812], [-0.16, 6.104, 9.796], [-8.535, 6.168, 9.904], [-8.654, 12.332, 9.819], [-4.84, 6.042, 9.918], [-2.221, 1.622, 9.96], [-6.659, 8.073, 9.974], [-10.867, 7.73, 9.995], [2.162, 4.541, 10.915], [-5.759, 3.88, 11.202], [-2.447, 4.586, 11.651], [-4.296, 8.118, 12.27], [-8.113, 4.944, 12.289], [-6.953, 10.682, 12.018], [0.035, 7.553, 12.456], [-0.252, 1.315, 12.598], [-9.126, 7.828, 12.822], [-5.186, 4.91, 13.963], [3.165, 4.735, 13.853], [-2.464, 2.832, 14.437], [-2.32, 6.698, 14.253], [-6.614, 8.531, 14.535], [-9.306, 9.101, 16.329], [-11.007, 5.483, 15.582], [-1.325, 0.673, 16.356], [-0.492, 8.039, 16.462], [-3.949, 8.815, 16.053], [0.263, 4.316, 15.214], [-2.936, 4.956, 16.811], [-7.019, 6.282, 16.684], [-9.448, 11.102, 19.66], [-11.715, 8.01, 19.119], [-2.405, 2.557, 19.792], [-5.88, 4.111, 19.447], [-9.835, 4.512, 19.202], [-0.103, 5.637, 19.424], [-3.714, 7.274, 19.578], [-7.783, 7.661, 19.958], [-1.888, 0.166, 22.926], [0.059, 3.39, 22.604], [-3.466, 5.269, 22.681], [-7.498, 5.074, 22.891], [-11.202, 5.782, 22.524], [-5.237, 1.734, 22.584], [-9.736, 2.186, 22.911], [-9.235, 8.821, 23.163]]}}], "notes_on_the_results": {"notes": ["in cells 1 and 2 the two interfaces together are rich in the semiconductor's anions, as the search could choose among a face's endings and add atoms; a real contact with fewer to draw on could have another barrier", "in cell 1 none of the contact's atoms is clear of the semiconductor's, so the Fermi level is the reacted layer's, which needn't be a metal", "in all of its cells the two crystals have mixed, so the interface isn't abrupt: the barrier there is that of the mixed layer found, and not of the contact's own crystal and face, and the interface energy includes the heat of that reaction, as far as this thin cell and short search let it go", "the search could add or remove atoms at the chemical potentials given, as if from a reservoir, and the interface energy includes what that gained; had the two crystals been their only source, with pure elements left over, the same cells would give −1.75 J/m², or less if those elements reacted in turn"]}, "run_times": ["structure search with the learned potential PET-MAD, 2 runs (101 to 131 atoms): 522 to 560 s each on 16 vCPUs (AMD EPYC).", "r²SCAN relaxation in our DFT code, 2 runs (101 to 131 atoms): 147 to 186 s each on 16 vCPUs (AMD EPYC).", "r²SCAN single point in our DFT code (101 atoms): 621 s on 16 vCPUs (AMD EPYC).", "r²SCAN single point in our DFT code (131 atoms): 179 s on 16 vCPUs (AMD EPYC)."]}